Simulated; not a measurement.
{"formula": "Pt3ZnB", "space_group": "C2/m", "property": "relaxed structure and formation energy", "method": {"name": "r²SCAN", "program": "our DFT code", "known_error": "On alloys and other crystals with few anions or none in our tests, it missed measured formation enthalpies by 0.05 eV per atom and volumes by 1.5% on average. Its competing phases and elements may have used any of our builds. Put on one zero, their energies agreed within 0.13 meV per atom in nine of ten, but about one magnetic run in fifty ended in another state."}, "notes": ["The values with spin–orbit coupling rest on a further run, with no atom moved. All the others leave it out. In our tests on six compounds, our DFT code and VASP differed by 0.01 eV per atom on average in the coupling's effect on the formation energy.", "The hull is built from a list of measured and predicted phases of these elements, in the same method. Most of those were relaxed by a learned potential and then loosely by DFT, which in a few left the potential's cell as it was.", "In our tests the cohesive energies of 22 transition metals missed by 0.4 eV per atom on average, and a compound carries its elements' errors in proportion.", "The states at the Fermi level are averaged over about 0.1 eV.", "A label such as Pt1 counts that element's sites, in the structure's order.", "The formation energy is relative to fcc Pt, hcp Zn and α-rhombohedral B."], "caution": "Some of these results are doubtful; see the notes after them.", "values": {"formation_energy_eV_per_atom": -0.389, "energy_above_hull_meV_per_atom": 36, "cohesive_energy_eV_per_atom": 5.33, "band_gap_eV": 0.0, "states_at_fermi_level_per_eV_per_atom": 0.29, "unenhanced_sommerfeld_coefficient_mJ_per_K2_per_mol_of_atoms": 0.68, "density_g_per_cm3": 15.53, "volume_Å3_per_atom": 14.14, "magnetic_order": "none", "formation_energy_with_spin_orbit_eV_per_atom": -0.357, "band_gap_with_spin_orbit_eV": 0.0, "states_at_fermi_level_with_spin_orbit_per_eV_per_atom": 0.29, "dimensions_of_bonding": 3, "is_polar": false, "nearest_neighbours_Å": {"Pt–B": 2.15, "Pt–Zn": 2.58}, "neighbours": {"Pt1": "2 B at 2.15 Å (128° apart), 2 Zn at 2.58 Å and 6 Pt (2 at 2.80, 2 at 2.81 and 2 at 2.99 Å)", "Pt2": "2 B at 2.17 and 2.19 Å (99° apart), 3 Zn (1 at 2.61, 1 at 2.64 and 1 at 2.71 Å) and 6 Pt at 2.77 to 2.99 Å", "Zn": "8 Pt at 2.58 to 2.71 Å and 2 Zn at 2.82 and 2.83 Å", "B": "6 Pt (2 at 2.15, 2 at 2.17 and 2 at 2.19 Å) [BPt₆ trigonal prism]"}, "lowest_mixture_of_other_formulas": [{"formula": "Pt2B", "space_group": "Pnnm", "share_of_atoms": 0.6, "formation_energy_eV_per_atom": -0.285, "structure_is_by_analogy": true}, {"formula": "PtZn", "space_group": "P4/mmm", "share_of_atoms": 0.4, "formation_energy_eV_per_atom": -0.632, "structure_is_from": "the Materials Project"}], "energy_above_that_mixture_meV_per_atom": 35}, "structure": {"cell": {"a": 6.362, "b": 12.058, "c": 3.859, "beta": 107.19}, "sites": [["Pt", "4g", 0, 0.1344, 0], ["Pt", "8j", 0.1668, 0.3528, 0.3359], ["Zn", "4i", 0.3305, 0, 0.1686], ["B", "4h", 0, 0.2123, 0.5]], "relaxed_in": "r²SCAN", "before_relaxation": {"source": "a calculated one from the Alexandria database", "space_group": "C2/m", "cell": {"a": 6.483, "b": 10.716, "c": 4.272, "beta": 101.7}, "sites": [["Pt", "4g", 0, 0.1445, 0], ["Pt", "8j", 0.1882, 0.3654, 0.3704], ["Zn", "4i", 0.3305, 0, 0.1383], ["B", "4h", 0, 0.2102, 0.5]]}}, "notes_on_the_results": {"notes": ["DFT reaches this structure both by itself and after a learned potential has taken the relaxation's first steps. No distortion of lower symmetry was looked for, except any that an order of spins or orbitals brings, so the crystal may be unstable against one.", "The crystal lies 36 meV per atom above another structure of this formula, one from OQMD in space group R-3m. That structure has a formation energy of −0.426 eV per atom and 14.3 Å³ per atom, and is listed with 10 atoms in its primitive cell. On its own mesh of k-points, that structure's gap is zero in r²SCAN.", "No lower state came from starting with parallel spins."]}, "run_times": {"relaxation_and_ground_state": ["The learned potential PET-MAD, first guess at the structure, which DFT may not use (10 atoms): 13 s on 4 vCPUs (Intel Xeon).", "Our DFT code, r²SCAN single point, 3 runs (10 atoms): from 12 s (216 k-points, light settings) to 18 s (80 k-points, spin-polarised) on 4 vCPUs (Intel Xeon), summing to 47 s.", "Our DFT code, r²SCAN single point, 3 runs (10 atoms): from 4 s (216 k-points, spin-polarised, light settings) to 22 s (648 k-points) on 16 vCPUs, summing to 37 s.", "Our DFT code, r²SCAN relaxation, 5 runs (10 atoms): from 9 s (120 k-points, 5 steps) to 36 s (288 k-points, 15 steps) on 16 vCPUs (Intel Xeon), summing to 1.8 min.", "Our DFT code, r²SCAN single point with band energies (10 atoms, 360 k-points, bands at 438 k-points): 21 s on 16 vCPUs (Intel Xeon).", "Our DFT code, r²SCAN single point with density of states (10 atoms, 160 k-points, 1,280-point k-mesh for the density of states): 8 s on 16 vCPUs (AMD EPYC).", "Our DFT code, r²SCAN+SOC single point with density of states (10 atoms, 160 k-points, 1,280-point k-mesh for the density of states): 63 s on 16 vCPUs (Intel Xeon).", "Together these used 68 vCPU-minutes."]}}